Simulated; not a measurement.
{"formula": "Tl2SnCl6", "space_group": "Fm-3m", "property": "band gap under pressure", "method": {"name": "r²SCAN+rVV10, from cells of slightly less and more volume with the shape and atoms relaxed, at 0 K", "program": "dft", "known_error": "In our tests of r²SCAN on nine mostly stiff crystals without moments, the gap's dE/d ln V was on average 1.0 eV from the measured one and its dE/dP 7 meV per GPa, though a soft crystal's error per GPa can be many times that."}, "notes": ["The slopes leave out spin–orbit coupling, which can change them.", "The remaining notes are on the crystal's structure and ground state.", "Without spin–orbit coupling, the gap in r²SCAN+rVV10 of a halide of Tl or Pb is typically about 10% too narrow."], "structure": {"cell": {"a": 9.87}, "sites": [["Tl", "8c", 0.25, 0.25, 0.25], ["Sn", "4a", 0, 0, 0], ["Cl", "24e", 0.247, 0, 0]], "relaxed_in": "r²SCAN+rVV10", "starting_structure": "a measured one from the Crystallography Open Database"}, "values": {"gap_slope_with_pressure_meV_per_GPa": -129, "gap_slope_with_log_volume_eV": 2.95, "least_direct_gap_slope_with_log_volume_eV": 1.44, "hydrostatic_bulk_modulus_GPa": 22.9}, "ground_state": {"method": "r²SCAN+rVV10", "program": "dft", "energy_above_hull_meV_per_atom": 0, "band_gap_eV": 2.81, "band_gap_with_spin_orbit_eV": 2.8, "magnetic_order": "none"}, "notes_on_the_results": {"notes": ["With 2% less and more volume (steps of 0.02 in ln V), and the shape and atoms relaxed, the pressure changes by +0.49 and −0.43 GPa, which is a bulk modulus of 22.9 GPa.", "The r²SCAN+rVV10 gap changes by −64 meV when squeezed and by +54 meV when stretched, so dE/d ln V is 2.95 eV and dE/dP is −128.8 meV per GPa.", "The least direct gap changes by −28 meV when squeezed and by +30 meV when stretched, so its dE/d ln V is 1.44 eV and its dE/dP is −62.8 meV per GPa."]}, "run_times": {"this_property": ["r²SCAN+rVV10 relaxation in a fixed cell, 3 runs (9 atoms, 6×6×6 k-mesh): from 6 s (1 step) to 8 s (3 steps) on 16 vCPUs (AMD EPYC), summing to 22 s.", "r²SCAN+rVV10 single point with band energies, 3 runs (9 atoms, 4×4×4 k-mesh): from 9 s (bands at 8 k-points) to 10 s (bands at 22 k-points) on 4 vCPUs (AMD EPYC), summing to 29 s.", "Together these used 7.8 vCPU-minutes."]}}